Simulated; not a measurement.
{"formula": "Mg2Pd3O8", "space_group": "C2/m", "property": "phonon spectrum", "method": {"name": "harmonic phonons by finite displacements in r²SCAN", "program": "The DFT code for the forces and phonopy 4.13 for the interpolation, with our own scripts for the force constants and sums", "known_error": "In our tests of r²SCAN on insulators without moments, the highest optical frequency at Γ, without any longitudinal shift, was typically 1.3% from the measured one (91 crystals) and the entropy at 298 K 1.2% (62), with nine in ten within about 6 and 4%, but one soft polar mode was 30% too low."}, "notes": ["The force constants are from frozen waves at 6 distinct wavevectors, on a superlattice that is at least 10 Å across.", "The LO–TO splitting is from Born charges and ε∞ found by perturbation theory with r²SCAN.", "The optical frequencies at Γ are without the shift of the longitudinal modes.", "The sums over the modes are given whether or not the crystal survives to each temperature, and leave out anharmonicity and thermal expansion.", "An instability between the calculated wavevectors could be missed, as could a weak one to a uniform strain.", "The Debye temperature is that of a Debye spectrum with the same mean frequency, and can lie far from the usual one, which rests on the sound waves.", "The dispersion's lines are in the reciprocal axes of the conventional cell, and run from Γ up to the wave that doubles the primitive cell. A point with * is interpolated, which is least sure for the lowest branches, and can make a real mode imaginary. At ζ = 0 the longitudinal modes have their shift for that direction.", "Wavevectors q are in the reciprocal axes of the conventional cell.", "The remaining notes are on the crystal's structure and ground state.", "In our tests on compounds of Rh, Ir, Pd, Pt or Au with oxygen or a halogen, the gap in r²SCAN was typically 30 to 50% narrower than HSE06's, which may itself be too wide."], "structure": {"cell": {"a": 9.783, "b": 5.93, "c": 5.168, "beta": 101.35}, "sites": [["Mg", "4i", 0.294, 0, 0.9124], ["Pd", "2a", 0, 0, 0], ["Pd", "4h", 0, 0.252, 0.5], ["O", "4i", 0.1061, 0, 0.3696], ["O", "4i", 0.3928, 0, 0.6151], ["O", "8j", 0.122, 0.228, 0.8628]], "relaxed_in": "r²SCAN", "starting_structure": "a calculated one from the Alexandria database"}, "values": {"has_imaginary_modes": false, "highest_frequency_cm-1": 710, "optical_frequencies_at_gamma_cm-1": [183, 196, 212, 215, 236, 241, 267, 276, 280, 303, 317, 326, 355, 358, 366, 385, 422, 460, 476, 505, 507, 510, 521, 532, 533, 553, 555, 563, 563, 571, 577, 588, 591, 616, 665, 676], "highest_longitudinal_frequency_at_gamma_cm-1": 710, "frequencies_at_zone_boundary_cm-1": {"q = (1, 0, 0)": [47, 64, 140, 173, 176, 182, 214, 220, 224, 240, 245, 283, 321, 336, 338, 348, 362, 382, 382, 457, 462, 469, 489, 501, 501, 511, 532, 536, 540, 552, 553, 565, 571, 590, 595, 612, 637, 688, 692], "q = (1, 0, 1/2)": [93, 107, 135, 146, 164, 202, 205, 218, 220, 226, 243, 260, 315, 318, 339, 357, 361, 371, 401, 444, 462, 468, 492, 494, 516, 517, 530, 531, 548, 550, 551, 570, 583, 585, 589, 624, 631, 680, 684], "q = (1/2, 1/2, 0)": [98, 106, 118, 139, 166, 195, 208, 227, 242, 262, 277, 283, 295, 316, 329, 349, 358, 365, 397, 411, 456, 482, 494, 498, 515, 519, 522, 535, 550, 558, 558, 574, 590, 598, 609, 631, 636, 662, 677], "q = (0, 0, 1/2)": [109, 117, 125, 128, 176, 195, 211, 222, 223, 243, 271, 302, 310, 311, 321, 348, 349, 387, 416, 437, 452, 487, 490, 506, 515, 523, 524, 528, 548, 560, 560, 567, 572, 582, 601, 614, 623, 673, 685], "q = (1/2, 1/2, 1/2)": [115, 127, 134, 148, 182, 195, 217, 223, 233, 247, 260, 265, 286, 286, 325, 351, 361, 361, 421, 431, 451, 484, 495, 501, 513, 524, 534, 542, 545, 564, 567, 573, 575, 583, 608, 618, 636, 660, 672]}, "dispersion_cm-1": {"(ζ, 0, 0)": {"ζ = 0": [0, 0, 0, 184, 196, 212, 215, 236, 251, 267, 276, 292, 303, 317, 342, 355, 366, 374, 385, 422, 470, 476, 505, 507, 511, 521, 532, 534, 553, 555, 563, 571, 577, 588, 591, 593, 616, 676, 692], "ζ = 1/2*": [36, 37, 97, 175, 188, 201, 216, 232, 241, 245, 252, 282, 320, 338, 340, 354, 361, 368, 385, 439, 467, 474, 501, 503, 505, 517, 533, 539, 540, 552, 556, 569, 572, 589, 593, 606, 628, 682, 693], "ζ = 1": [47, 64, 140, 173, 176, 182, 214, 220, 224, 240, 245, 283, 321, 336, 338, 348, 362, 382, 382, 457, 462, 469, 489, 501, 501, 511, 532, 536, 540, 552, 553, 565, 571, 590, 595, 612, 637, 688, 692]}, "(0, ζ, 0)": {"ζ = 0": [0, 0, 0, 183, 196, 213, 215, 236, 241, 274, 276, 280, 303, 317, 326, 355, 357, 366, 385, 422, 460, 476, 505, 507, 510, 521, 532, 533, 553, 562, 563, 571, 576, 577, 591, 616, 665, 671, 676], "ζ = 1/2*": [79, 96, 130, 143, 162, 209, 211, 217, 235, 270, 277, 282, 298, 314, 328, 344, 356, 370, 398, 415, 455, 481, 495, 498, 514, 519, 522, 535, 542, 553, 563, 577, 591, 600, 616, 619, 644, 659, 676], "ζ = 1": [47, 64, 140, 173, 176, 182, 214, 220, 224, 240, 245, 283, 321, 336, 338, 348, 362, 382, 382, 457, 462, 469, 489, 501, 501, 511, 532, 536, 540, 552, 553, 565, 571, 590, 595, 612, 637, 688, 692]}, "(0, 0, ζ)": {"ζ = 0": [0, 0, 0, 184, 196, 212, 215, 236, 247, 267, 276, 284, 303, 317, 326, 355, 358, 366, 385, 422, 460, 476, 505, 507, 521, 527, 532, 547, 553, 555, 563, 564, 571, 588, 591, 616, 632, 676, 687], "ζ = 1/4*": [52, 61, 110, 162, 182, 196, 218, 219, 242, 267, 276, 286, 304, 320, 328, 345, 348, 377, 402, 432, 455, 484, 501, 507, 511, 526, 528, 543, 552, 553, 559, 565, 575, 584, 598, 614, 627, 674, 687], "ζ = 1/2": [109, 117, 125, 128, 176, 195, 211, 222, 223, 243, 271, 302, 310, 311, 321, 348, 349, 387, 416, 437, 452, 487, 490, 506, 515, 523, 524, 528, 548, 560, 560, 567, 572, 582, 601, 614, 623, 673, 685]}}, "density_of_states": {"bin_width_cm-1": 40, "percent_of_modes": [0, 2, 3, 5, 5, 7, 7, 5, 8, 4, 3, 4, 11, 12, 10, 7, 4, 1]}, "mean_frequency_cm-1": 405, "mean_frequency_by_element_cm-1": {"Mg": 302, "Pd": 272, "O": 480}, "debye_temperature_of_the_mean_frequency_K": 776, "widest_gap_cm-1": 0, "zero_point_energy_meV_per_atom": 75.2, "vibrational_free_energy_meV_per_atom": {"50 K": 75, "100 K": 74, "200 K": 68, "298 K": 56, "600 K": -17, "1000 K": -168}, "vibrational_entropy_J_per_K_mol_atoms": {"50 K": 0.7, "100 K": 2.9, "200 K": 9.2, "298 K": 15.5, "600 K": 30.0, "1000 K": 42.0}, "isochoric_heat_capacity_J_per_K_mol_atoms": {"50 K": 1.6, "100 K": 5.4, "200 K": 13.3, "298 K": 18.0, "600 K": 22.8, "1000 K": 24.1}, "isochoric_specific_heat_at_298_K_J_per_g_K": 0.471, "mean_on_site_force_constant_N_per_m": {"Mg": 145, "Pd": 626, "O": 237}, "rms_displacement_along_one_axis_at_298_K_Å": {"Mg": 0.08, "Pd": 0.06, "O": 0.078}, "rms_displacement_along_one_axis_at_0_K_Å": {"Mg": 0.051, "Pd": 0.029, "O": 0.052}, "rms_displacement_by_axis_at_298_K_Å": {"Mg": {"a": 0.08, "b": 0.074, "c": 0.083}, "Pd": {"a": 0.069, "b": 0.055, "c": 0.057}, "O": {"a": 0.082, "b": 0.072, "c": 0.078}}}, "ground_state": {"method": "r²SCAN", "program": "dft", "energy_above_hull_meV_per_atom": 32, "magnetic_order": "none"}, "notes_on_the_results": {"notes": ["The zone's boundary is listed only where a wave doubles the cell. The softest mode there has 68% of its kinetic energy on Pd and 24% on O, and moves the atoms mostly along c. O moves furthest.", "The spectrum has no gap wider than 6 cm⁻¹."]}, "run_times": {"this_property": ["r²SCAN single point (13 atoms, 192 k-points): 20 s on 4 vCPUs (AMD EPYC).", "r²SCAN single point, 105 runs: from 10 s (13 atoms, 192 k-points) to 27 s (26 atoms, 96 k-points) on 16 vCPUs (AMD EPYC), summing to 32 min.", "r²SCAN DFPT permittivity and Born charges with their ground state (13 atoms, 120 k-points, further k-points of its own for the field's response): 26 s on 16 vCPUs (AMD EPYC).", "phonopy, phonon spectrum and thermal properties from given force constants (13 atoms): 5 s on 4 vCPUs (AMD EPYC).", "phonopy, phonon density of states from given force constants (13 atoms): 3 s on 4 vCPUs (AMD EPYC).", "phonopy, phonon dispersion from given force constants (13 atoms): 2 s on 4 vCPUs (AMD EPYC).", "Together these used 8.6 vCPU-hours."]}}